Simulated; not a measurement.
{"formula": "MgAl2Te4", "space_group": "I-4", "property": "large polarons", "method": {"name": "r²SCAN+rVV10, by Fröhlich's model and Feynman's solution of it, from the band masses, the Born charges and the vibrations at Γ, with the response to a field in r²SCAN", "program": "dft", "known_error": "In our tests on six simple semiconductors and halides, the electrons' coupling lay within 20% of the value that follows from measurements in five (listed by Devreese, arXiv:cond-mat/0004497) and was half of it in CuCl (whose measured phonon we took from memory), and holes, edges of d or f bands and compounds of Pb, Bi or Po weren't tested."}, "notes": ["Spin–orbit coupling is left out. Where an edge is made of the levels of Te, other than s levels, it can change that carrier's mass severalfold, and the other values change with the mass.", "Masses are in electron masses, at the polar phonons' energy from each band edge, and α is the Fröhlich coupling. The model leaves out short-range forces, which can trap a carrier whatever its α.", "Here k is in the reciprocal vectors of the cell that is given.", "The remaining notes are on the crystal's structure and ground state.", "The gap in r²SCAN+rVV10 is typically 20 to 30% too narrow, by our tests.", "With spin–orbit coupling a gap in r²SCAN+rVV10 is usually too narrow, so it needn't be nearer the real one than the gap without."], "caution": "Some of these results are doubtful; see the notes after them.", "structure": {"cell": {"a": 6.194, "c": 11.756}, "sites": [["Mg", "2a", 0, 0, 0], ["Al", "2b", 0, 0, 0.5], ["Al", "2c", 0, 0.5, 0.25], ["Te", "8g", 0.23, 0.2462, 0.6359]], "relaxed_in": "r²SCAN+rVV10", "starting_structure": "a calculated one, made by putting other elements into a structure from the Materials Project or the Crystallography Open Database and relaxing it with the learned potential PET-OMat"}, "values": {"electron_frohlich_coupling": null, "electron_polaron_binding_meV": null, "electron_polaron_mass_m_e": null, "hole_frohlich_coupling": 1.18, "hole_polaron_binding_meV": 42, "hole_polaron_mass_m_e": 1.9, "mean_longitudinal_polar_phonon_meV": 35}, "ground_state": {"method": "r²SCAN+rVV10", "program": "dft", "energy_above_hull_meV_per_atom": 0, "magnetic_order": "none"}, "notes_on_the_results": {"notes": ["ε∞ is 6.35 and ε₀ is 8.54, and 1/ε∞ − 1/ε₀, as a mean over directions, is 0.0403. The longitudinal polar modes that screen most lie between 31 and 43 meV.", "Electrons, at the zone-boundary point k = (0, 0, 1): the conductivity mass is 0.62, and α uses ⟨√m⟩² = 0.85. Summed over the polar modes, α is 0.74, and with a mean phonon of 35 meV the length √(ħ/2mω) is 11.3 Å. The polaron is bound by 26.3 meV, and its mass is 0.73. With the band's anisotropy, the coupling is taken to add to the polaron's mass as α = 0.92 would in a round band. By direction and band, the masses run from about 0.32 to 2.4 or more, so one mass stands for them only roughly. None of these numbers for the electrons counts as a value, since in r²SCAN+rVV10 another valley at a point near k = (0, 0, 0.09), or a flat stretch of the band, lies within 0.05 eV of their edge, and the model leaves that out.", "Holes, at a point near k = (0.04, 0.02, 0.01): the conductivity mass is 1.5, and α uses ⟨√m⟩² = 2.1, over 2 bands. Summed over the polar modes, α is 1.18, and with a mean phonon of 35 meV the length √(ħ/2mω) is 7.2 Å. The polaron is bound by 41.9 meV, and its mass is 1.9. By direction and band, the masses run from about 0.68 to 7.2 or more, so one mass stands for them only roughly.", "The remaining notes are on the crystal's structure and ground state.", "Learned potentials relaxed some other structures of this formula and put them higher, and DFT didn't calculate them, so one may still be lower."]}, "run_times": {"this_property": ["r²SCAN+rVV10 finite-difference Γ-point phonons with their ground state (7 atoms, 75 k-points): 34 s on 16 vCPUs (AMD EPYC).", "r²SCAN DFPT permittivity and Born charges with their ground state (7 atoms, 75 k-points, further k-points of its own for the field's response): 19 s on 16 vCPUs (AMD EPYC).", "r²SCAN+rVV10 single point with band energies, 4 runs (7 atoms, 4×4×4 k-mesh): from 8 s (bands at 1 k-point) to 18 s (bands at 49 k-points) on 4 vCPUs (AMD EPYC), summing to 46 s.", "r²SCAN+rVV10 single point with band energies (7 atoms, 4×4×4 k-mesh, bands at 393 k-points): 15 s on 16 vCPUs (AMD EPYC).", "Together these used 21 vCPU-minutes."]}}